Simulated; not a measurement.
{"title": "The residual resistivity of Al3Ir (space group P6_3/mmc) with a long-range order of 0.00", "composition, at.%": {"Al": 75.0, "Ir": 25.0}, "the perfect crystal": "Al3Ir (space group P6_3/mmc), P6_3/mmc (194)", "series": ["The residual resistivity of Al3Ir (space group P6_3/mmc) as it loses its order", "The residual resistivity of aluminides with a long-range order of about 0"], "method": "The Kubo–Greenwood formula, summed by our own script on the levels and velocities of plane-wave PAW DFT in VASP 6.6.1, in r²SCAN, PBEsol and LDA, all on structures that PBEsol relaxed at 400 eV on 2×2×2 k-points. Each method has one self-consistent run on each cell, on 8 other inequivalent k-points, at 400 eV, with a Gaussian smearing of 0.1 eV and the PBE PAW datasets Al and Ir. The runs have no spin, and no moments were tried. A periodic cell conducts perfectly by itself, so each one's conductivity, as a mean over directions, was summed with an added scattering rate η of 0.1 to 0.5 eV (a Lorentzian's half width), and fitted to 1/(ρ + aη) + cη. The result is the cells' mean ρ, and the extrapolation is our own. The atoms are at rest, so it leaves out phonons, as well as grain boundaries, surfaces, spin–orbit coupling and localisation beyond the cell.", "structures found by": "Three supercells of different shapes each had 144 Al and 48 Ir sites. In each, 36 random atoms of each element swapped places. The long-range order is 1 less the shares of each element's sites that hold the other, so that 0 is random. Each cell was shaken and relaxed on the learned potential PET-MAD, and PBEsol then relaxed its atoms and its cell. The disorder is frozen in, and wasn't annealed. We didn't calculate whether the crystal would hold so much, or would hold it in this form, so a real film may instead have other defects, clusters or a second phase.", "our tests": "We compared about 680 of our results with about 3 defects for each 100 sites, in PBEsol, with the dilute limit by another method and program, which they needn't match exactly. In hosts with ample carriers, about 530 defects with no spin gave a median of 0.99 times that limit, with four fifths between 0.78 and 1.22 times, and all between 0.3 and 2.5. Another 70 weak scatterers, whose limit is under 5 µΩ·cm, gave 0.8 to 2.3 times, and 34 that were run with spin 0.2 to 1.9. In semimetals and other hosts with few carriers, 46 gave 0.1 to 3.3 times. That leaves out the cases that we call unresolved and ten whose guests lay in another place, and no larger amount was compared. The functionals share these errors, so their spread is no bound on them.", "lab check": "This method narrowly passed its lab check on crystals. r²SCAN (or PBEsol, for three with moments) was off by a factor of 1.32 on average, where our limit for passing is 1.35, against the measured residual resistivities of 21 crystals with 2 to 26% of vacancies or solutes. It gave 0.6 to 1.3 times the measured value, but 3.5 times for one nitride whose perfect crystal is unstable. It put in the right order all ten pairs that differ only in amount, and whose measured values differ by over 20%. None had interstitials or exchanged atoms, and none was of NiAl, TiN, Ru, Mo, Rh or Ir.", "doubts": ["Some of these results are doubtful; see the notes after them."], "results": {"r²SCAN": {"the residual resistivity, in µΩ·cm": 206, "the same from each cell alone, µΩ·cm": [198, 186, 235], "the same from η of 0.2 to 0.6 eV, µΩ·cm": 206, "states at the Fermi level, per eV and atom": 0.27, "the perfect crystal's states there": 0.22, "energy over the perfect crystal, eV per atom": 0.252}, "PBEsol": {"the residual resistivity, in µΩ·cm": 195, "the same from each cell alone, µΩ·cm": [187, 180, 218], "the same from η of 0.2 to 0.6 eV, µΩ·cm": 194, "states at the Fermi level, per eV and atom": 0.3, "the perfect crystal's states there": 0.25, "energy over the perfect crystal, eV per atom": 0.219}, "LDA": {"the residual resistivity, in µΩ·cm": 194, "the same from each cell alone, µΩ·cm": [185, 180, 216], "the same from η of 0.2 to 0.6 eV, µΩ·cm": 192, "states at the Fermi level, per eV and atom": 0.3, "the perfect crystal's states there": 0.25, "energy over the perfect crystal, eV per atom": 0.219}}, "the methods' range, as % of their mean": 6, "each element's rough share of the states at the Fermi level within the atoms' spheres, in r²SCAN, %": {"Al": 32, "Ir": 68}, "the relaxed cells, in PBEsol": {"density, g/cm³": 7.18, "the perfect crystal's density, g/cm³": 7.44, "swelling over the perfect crystal with as many sites, % by volume (unsure by 0.5 points or more)": 3.6, "the largest principal strain of any cell against the perfect crystal, at equal volumes, % (unsure by up to 2 points)": 3.9, "rms move of the atoms from their sites, Å": 1.06, "shortest and typical distance from an atom of the first element to the nearest of the second, Å": {"Ir–Ir": [2.67, 2.95], "Ir–Al": [2.36, 2.46], "Al–Al": [2.5, 2.64]}}, "the first cell": {"vectors, Å": [[-6.494, 11.044, 0.3], [13.165, 7.465, 0.02], [0.162, -0.321, -15.619]], "atoms, Å": [["Al", -6.08, 10.82, -4.97], ["Al", -5.53, 10.97, -1.59], ["Al", 0.12, 2.48, -3.45], ["Al", -3.98, 12.34, -4.18], ["Al", 12.63, 7.51, -15.1], ["Al", 0.12, 2.41, -6.14], ["Al", 0.08, 0.4, -8.26], ["Al", -4.2, 11.93, -14.99], ["Al", -5.43, 10.92, -12.69], ["Al", 2.64, 1.65, -9.41], ["Al", 10.56, 10.77, -5.69], ["Al", 11.28, 8.6, -2.04], ["Al", -2.29, 5.38, -3.47], ["Al", 0.25, 5.06, -7.14], ["Al", 0.08, 4.89, -4.58], ["Al", -2.5, 5.9, -0.52], ["Al", -0.18, 5.2, -1.89], ["Al", 11.34, 9.86, -15.11], ["Al", -1.92, 4.14, -8.24], ["Al", -2.09, 4.58, -11.02], ["Al", 0.26, 4.6, -14.74], ["Al", -2.29, 6.75, -9.21], ["Al", -2.13, 5.37, -13.52], ["Al", 0.08, 5.21, -9.77], ["Al", -4.11, 9.46, -3.35], ["Al", -1.38, 8.48, -6.96], ["Al", -1.29, 7.88, -4.39], ["Al", -3.28, 9.07, -0.7], ["Al", -3.78, 9.76, -5.91], ["Al", -1.25, 7.73, -1.87], ["Al", 8.15, 15.07, -9.62], ["Al", 6.75, 17.64, -10.29], ["Al", 8.92, 14.4, -14.33], ["Al", -2.53, 8.27, -11.51], ["Al", -4.28, 9.97, -8.61], ["Al", -3.08, 9.81, -13.58], ["Al", 2.74, 3.64, -7.68], ["Al", 0.32, 2.82, -0.85], ["Al", 2.57, 4.66, -2.03], ["Al", 5.18, 5.16, -4.46], ["Al", 1.68, 6.71, -0.31], ["Al", 2.79, 6.14, -5.49], ["Al", 5.4, 4.89, -1.69], ["Al", 2.62, 2.92, -13.22], ["Al", 2.28, 4.0, -10.63], ["Al", 3.99, 5.05, -15.07], ["Al", 4.75, 4.58, -12.49], ["Al", 3.29, 6.36, -8.41], ["Al", 2.18, 5.81, -13.11], ["Al", -0.54, 7.35, -14.95], ["Al", 0.09, 9.84, -2.87], ["Al", 1.3, 7.11, -3.32], ["Al", -0.92, 10.71, -0.05], ["Al", 1.13, 9.53, -5.43], ["Al", 2.41, 8.87, -1.64], ["Al", -0.22, 6.88, -12.15], ["Al", 0.66, 7.44, -8.4], ["Al", 0.11, 9.17, -10.58], ["Al", 1.77, 10.62, -14.39], ["Al", 2.33, 8.94, -12.18], ["Al", -0.61, 9.32, -13.2], ["Al", 2.71, 8.64, -9.46], ["Al", -1.61, 10.64, -4.72], ["Al", -2.48, 11.29, -2.12], ["Al", 4.38, 2.92, -3.28], ["Al", 0.29, 12.16, -6.85], ["Al", 0.12, 12.64, -4.12], ["Al", 4.24, 2.75, -0.32], ["Al", 4.43, 2.46, -5.94], ["Al", 0.03, 13.39, -1.57], ["Al", -3.09, 10.98, -11.04], ["Al", -1.98, 11.12, -7.6], ["Al", 0.12, 13.51, -12.28], ["Al", -1.76, 12.05, -13.25], ["Al", -0.46, 11.81, -9.88], ["Al", 6.77, 3.72, -6.92], ["Al", 7.75, 4.49, -3.87], ["Al", 2.74, 16.05, -7.07], ["Al", 7.14, 6.8, -0.35], ["Al", 6.93, 4.24, -14.51], ["Al", 6.52, 3.55, -9.99], ["Al", 6.84, 6.08, -11.25], ["Al", 3.36, 15.63, -14.67], ["Al", 2.57, 15.24, -12.04], ["Al", 6.55, 5.94, -8.55], ["Al", 4.95, 7.37, -6.17], ["Al", 4.46, 7.41, -3.24], ["Al", 6.95, 8.38, -7.37], ["Al", 3.71, 10.84, -0.5], ["Al", 4.14, 9.67, -5.14], ["Al", 6.97, 8.8, -2.31], ["Al", 3.52, 7.87, -14.39], ["Al", 4.34, 7.2, -11.46], ["Al", 5.8, 8.62, -15.45], ["Al", 6.51, 8.57, -12.61], ["Al", 4.79, 9.65, -8.25], ["Al", 4.27, 10.62, -13.25], ["Al", 6.56, 8.47, -9.95], ["Al", 2.66, 10.99, -7.26], ["Al", 4.73, 12.18, -6.32], ["Al", 2.72, 11.1, -3.34], ["Al", 2.46, 13.26, -0.31], ["Al", 2.39, 13.4, -5.51], ["Al", 2.26, 11.03, -10.05], ["Al", 4.98, 12.81, -14.81], ["Al", 4.26, 12.58, -11.34], ["Al", 2.52, 13.76, -8.35], ["Al", 8.84, 7.04, -4.37], ["Al", 9.13, 9.77, -3.72], ["Al", 8.88, 9.53, -0.79], ["Al", 7.56, 10.68, -6.02], ["Al", 9.31, 6.48, -1.77], ["Al", 8.4, 6.53, -13.5], ["Al", 9.37, 7.45, -8.62], ["Al", 9.13, 9.32, -10.98], ["Al", 11.79, 8.76, -12.47], ["Al", 8.93, 10.12, -8.34], ["Al", 9.21, 9.06, -13.68], ["Al", 11.87, 9.57, -10.01], ["Al", 6.12, 11.27, -3.94], ["Al", 6.42, 11.11, -1.15], ["Al", 6.97, 13.59, -2.82], ["Al", 8.98, 12.82, -7.11], ["Al", 6.78, 13.64, -5.71], ["Al", 8.85, 12.0, -1.85], ["Al", 7.0, 10.77, -14.22], ["Al", 6.6, 11.0, -11.31], ["Al", 8.98, 11.42, -12.55], ["Al", 6.68, 11.77, -8.32], ["Al", 6.95, 13.13, -12.97], ["Al", 8.74, 12.25, -9.84], ["Al", 4.63, 13.83, -4.11], ["Al", 3.98, 15.14, -1.76], ["Al", 5.01, 17.22, -3.42], ["Al", 6.91, 16.15, -6.79], ["Al", -3.95, 7.22, -4.97], ["Al", 10.99, 6.75, -6.32], ["Al", 7.35, 15.72, -1.35], ["Al", 5.47, 14.34, -8.14], ["Al", 10.09, 6.81, -11.02], ["Al", 6.19, 15.21, -14.83], ["Al", 7.36, 15.72, -12.27], ["Al", 11.33, 6.11, -13.2], ["Al", 4.85, 15.43, -10.44], ["Ir", -4.29, 12.08, -6.68], ["Ir", 2.33, 2.1, -2.1], ["Ir", -5.08, 9.41, -14.86], ["Ir", 0.91, 1.67, -11.22], ["Ir", 0.57, 3.04, -8.54], ["Ir", 0.4, 2.17, -14.02], ["Ir", -2.0, 5.75, -5.94], ["Ir", 0.16, 4.43, -12.23], ["Ir", -3.8, 7.79, -7.43], ["Ir", -3.84, 7.13, -2.42], ["Ir", 9.12, 13.81, -11.75], ["Ir", -1.99, 9.3, -9.31], ["Ir", 4.57, 4.95, -6.83], ["Ir", 1.87, 6.7, -10.75], ["Ir", 4.58, 5.12, -10.07], ["Ir", 0.55, 7.08, -5.82], ["Ir", 2.85, 8.43, -6.98], ["Ir", 0.58, 10.0, -8.16], ["Ir", 4.26, 2.36, -11.34], ["Ir", 0.22, 12.75, -14.71], ["Ir", -1.53, 13.5, -8.11], ["Ir", 6.82, 6.47, -2.89], ["Ir", 3.37, 15.82, -4.71], ["Ir", 7.2, 6.05, -6.06], ["Ir", 1.43, 15.46, -0.83], ["Ir", 5.78, 6.51, -13.86], ["Ir", 8.71, 5.04, -9.83], ["Ir", 4.68, 9.76, -2.56], ["Ir", 6.55, 8.76, -4.74], ["Ir", 4.52, 9.73, -10.86], ["Ir", 1.26, 11.17, -1.17], ["Ir", 2.19, 13.42, -2.95], ["Ir", 4.73, 12.78, -1.82], ["Ir", 0.82, 11.02, -12.17], ["Ir", 1.88, 13.33, -10.67], ["Ir", 2.85, 12.75, -13.4], ["Ir", 4.3, 12.09, -8.86], ["Ir", 9.03, 8.6, -6.25], ["Ir", 11.24, 9.16, -7.63], ["Ir", 11.47, 8.64, -4.61], ["Ir", 10.09, 7.27, -15.24], ["Ir", 8.61, 12.28, -4.41], ["Ir", 7.12, 13.33, -0.16], ["Ir", 6.49, 13.36, -10.36], ["Ir", 9.43, 11.32, -15.0], ["Ir", 5.37, 17.22, -1.02], ["Ir", 4.95, 14.65, -12.83], ["Ir", 4.97, 16.98, -8.43]]}, "notes_on_the_results": {"doubts": ["Even with no defects, the shaken crystal's atoms ended 0.17 Å (rms) from the sites that another functional gave, so the host is unstable, or its structure depends on the functional. Its own distortion is in these values and in the perfect crystal's.", "In the relaxation up to 66% of a cell's atoms on sites moved by over 0.6 Å, so the lattice has partly rebuilt itself, and the name says only how it began.", "A cell changed its shape by 4%, which a film's surroundings might not allow.", "A relaxation stopped early, with forces of up to 0.59 eV/Å and pressures of up to 0.8 GPa."]}, "run_times": ["relaxations with the learned potential PET-MAD, and not DFT, 4 runs (192 atoms): 33 to 1,791 s each on 4 vCPUs (AMD EPYC, Intel Xeon).", "PBEsol relaxation, in VASP, 11 runs (192 atoms): 379 to 3,963 s each on 32 vCPUs (AMD EPYC).", "r²SCAN single point with optical matrix elements, in VASP, 6 runs (192 atoms): 739 to 2,441 s each on 32 vCPUs (AMD EPYC).", "PBEsol single point with optical matrix elements, in VASP, 6 runs (192 atoms): 600 to 1,220 s each on 32 vCPUs (AMD EPYC, Intel Xeon).", "LDA single point with optical matrix elements, in VASP, 6 runs (192 atoms): 630 to 1,413 s each on 32 vCPUs (AMD EPYC, Intel Xeon)."]}